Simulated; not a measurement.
{"formula": "InGa3Sb4", "space_group": "P-43m", "property": "electric field gradients and quadrupole couplings", "method": {"name": "r²SCAN+rVV10", "program": "dft", "known_error": "In our tests on 74 crystals, 83 quadrupole couplings of various elements lay typically 10% from the measured ones, and within 25% four times in five, though small ones can be far off."}, "notes": ["The gradients are for atoms at rest. Vzz is the tensor's principal value of largest size. A coupling is the size of eQVzz/h, for the isotope's tabulated quadrupole moment Q (Stone, IAEA, INDC(NDS)-0833, 2021).", "Spin–orbit coupling is left out, which can move the gradients at and beside In and Sb. In our tests it moved some heavy elements' by next to nothing, and Bi's in Bi₂Se₃ by over half.", "The remaining notes are on the crystal's structure and ground state.", "With spin–orbit coupling a gap in r²SCAN+rVV10 is usually too narrow, so it needn't be nearer the real one than the gap without."], "caution": "The crystal's structure or ground state is in some doubt; see the notes after the results.", "values": {"sites": {"In": {"Vzz_1e21_V_per_m2": 0.0}, "Ga": {"Vzz_1e21_V_per_m2": -0.67, "asymmetry": 0.0, "isotope": "69Ga", "quadrupole_coupling_size_MHz": 2.78, "highest_NQR_line_MHz": 1.39}, "Sb": {"Vzz_1e21_V_per_m2": -4.22, "asymmetry": 0.0, "Vzz_axis": "along ⟨111⟩ (towards a neighbouring In)", "isotope": "121Sb", "quadrupole_coupling_size_MHz": 55.4, "highest_NQR_line_MHz": 16.6}}}, "structure": {"cell": {"a": 6.211}, "sites": [["In", "1a", 0, 0, 0], ["Ga", "3c", 0, 0.5, 0.5], ["Sb", "4e", 0.2583, 0.2583, 0.2583]], "relaxed_in": "r²SCAN+rVV10", "starting_structure": "an ordered model of a disordered alloy, made by putting other elements into a structure from the Materials Project or the Crystallography Open Database and relaxing it with the learned potential PET-OMat"}, "ground_state": {"method": "r²SCAN+rVV10", "program": "dft", "energy_above_hull_meV_per_atom": 14, "magnetic_order": "none"}, "notes_on_the_results": {"notes": ["Among the atoms of Sb, Vzz lies along 4 different directions.", "By Löwdin's projections, Sb's p orbital along the axis of Vzz holds 1.16 electrons, and the two across it 1.11 each on average. These counts move charge from anions to cations, so they compare only between sites with like neighbours, and to about 0.03 electron. In our tests an imbalance of under 0.2 electron followed the gradient poorly.", "The remaining notes are on the crystal's structure and ground state.", "In r²SCAN+rVV10, a gap as narrow as this crystal's is often half the real one, or less."]}, "run_times": {"this_property": ["r²SCAN+rVV10 single point with electric field gradients (8 atoms, 256 k-points): 12 s on 4 vCPUs (AMD EPYC).", "r²SCAN+rVV10 single point (8 atoms, 256 k-points): 15 s on 4 vCPUs (AMD EPYC).", "Together these used 1.8 vCPU-minutes."]}}